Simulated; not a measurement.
{"formula": "BaCuScSe3", "space_group": "Cmcm", "property": "band gap", "method": {"name": "HSE06, without phonons or spin–orbit coupling, but for the values that name the coupling", "program": "dft", "known_error": "In our tests on 80 compounds of Cu or Ag, HSE06 missed the measured gap by 0.35 eV on average, and was usually too narrow."}, "notes": ["Coordinates of k are in the reciprocal axes of the conventional cell."], "values": {"band_gap_eV": 1.46, "gap_type": "indirect", "valence_top_at": "Γ", "conduction_bottom_at": "zone-boundary point k = (0, 1, 0)", "least_direct_gap_eV": 1.75, "least_direct_gap_at": "zone-boundary point k = (0, 1, 0)", "band_gap_with_spin_orbit_eV": 1.41}, "structure": {"cell": {"a": 4.061, "b": 13.928, "c": 10.247}, "sites": [["Ba", "4c", 0, 0.2525, 0.25], ["Cu", "4c", 0, 0.5329, 0.25], ["Sc", "4a", 0, 0, 0], ["Se", "4c", 0, 0.9345, 0.25], ["Se", "8f", 0, 0.3709, 0.5532]], "relaxed_in": "r²SCAN", "starting_structure": "a calculated one, made by putting other elements into a structure from the Materials Project or the Crystallography Open Database and relaxing it with the learned potential PET-OMat"}, "ground_state": {"method": "r²SCAN", "program": "dft", "energy_above_hull_meV_per_atom": 0, "band_gap_eV": 0.87, "magnetic_order": "none"}, "notes_on_the_results": {"notes": ["The gap with spin–orbit coupling is HSE06's, less the 0.05 eV that the coupling takes from the gap in r²SCAN on this structure."]}, "run_times": {"this_property": ["HSE06 single point with band energies (12 atoms, 81 k-points, bands at 3 k-points): 55 s on 16 vCPUs (AMD EPYC).", "r²SCAN+SOC single point with band energies (12 atoms, 81 k-points, with a search for the band edges over many further k-points): 42 s on 16 vCPUs (AMD EPYC).", "Together these used 26 vCPU-minutes.", "Of these, the runs added for a study of the band edges with spin–orbit coupling (methods run: r²SCAN+SOC) used 11 vCPU-minutes.", "A calculation may also rest on runs that weren't added for it."]}}